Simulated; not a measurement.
{"formula": "Ba7Al10", "space_group": "R-3m", "property": "surface energy and work function", "of": {"face": "(1 0 -1 1)", "terminations": ["Al, with Al at 0.43 Å, Ba at 0.83 Å and 2 Al at 1.13 Å beneath it as cut", "Ba, with Al at 0.10 Å beneath it as cut"]}, "method": {"name": "r²SCAN on a slab", "program": "dft", "known_error": "In our r²SCAN tests on four faces of Fe and Ni, work functions were 0.25 to 1.0 eV too low, and Fe's mean surface energy matched measurement; other magnets' are untested."}, "notes": ["Those differ slightly, which adds to the error of any difference between the runs, and can by itself fail a check.", "The slab was started in the crystal's magnetic order, and no other was tried at the face.", "The surface stress is rough: in our test on one face of a metal, it went from 0.8 to 1.9 N/m with the mesh and the thickness.", "The slab's two sides differ, so its energy and stress are their means, and any pair of numbers is in the order of the terminations.", "The slab is bare and stoichiometric. A learned potential (PET-OMat) chose its cut and starting positions, from which r²SCAN relaxed it, with its middle held. A reconstruction may have been missed, and no other thickness was tried."], "caution": "The crystal's structure or ground state is in some doubt; see the notes after the results.", "structure": {"cell": {"a": 6.06, "c": 49.345}, "sites": [["Ba", "3a", 0, 0, 0], ["Ba", "6c", 0, 0, 0.1399], ["Ba", "6c", 0, 0, 0.3707], ["Ba", "6c", 0, 0, 0.4468], ["Al", "6c", 0, 0, 0.2168], ["Al", "6c", 0, 0, 0.2985], ["Al", "18h", 0.1576, 0.8424, 0.9247]], "relaxed_in": "r²SCAN", "starting_structure": "a calculated one from the Materials Project", "slab": {"atoms": 34, "thickness_A": 10.4, "surface_cell": {"a": 6.06, "b": 16.82, "gamma": 100.4}}}, "values": {"mean_surface_energy_J_per_m2": 0.68, "work_function_eV": [3.02, 2.34], "mean_tensile_surface_stress_averaged_over_directions_N_per_m": 0.6, "outer_atoms_move_out_from_slab_middle_A": [{"Al": -0.16}, {"Ba": 0.1}]}, "ground_state": {"method": "r²SCAN", "program": "dft", "energy_above_hull_meV_per_atom": 0, "magnetic_order": "ferromagnetic", "kind_of_order_is_decided_in_this_method": false}, "notes_on_the_results": {"notes": ["The cut breaks 20.9 Ba–Al (3.50 to 4.07 Å), 7.0 Ba–Ba (3.73 to 4.38 Å) and 6.0 Al–Al (2.72 to 3.19 Å) bonds per nm², for the two new faces together.", "Another cut of this face gives 0.72 J/m², as the mean of its two sides.", "The remaining notes are on the crystal's structure and ground state.", "The magnetic order is undecided, since a rougher run with opposed spins, which are slight within the atomic spheres, ended near or below parallel spins and wasn't followed up. DFT often gives a metal weak moments that the real one lacks, so this one's may not be real."]}, "run_times": {"this_property": ["The learned potential PET-OMat, first guess at the structure, which DFT may not use (17 atoms): 8 s on 4 vCPUs (Intel Xeon).", "The learned potential PET-OMat, screening and relaxations of candidate slabs, 3 runs (at most 96 atoms): from 96 s (1 face) to 5.0 min (15 faces) on 16 vCPUs (AMD EPYC), summing to 8.5 min.", "r²SCAN relaxation in a fixed cell, 5 runs (spin-polarised, cell with vacuum): from 13 s (17 atoms, 36 k-points, 4 steps) to 15 min (34 atoms, 18 k-points, 6 steps) on 16 vCPUs, summing to 33 min.", "r²SCAN single point, 9 runs: from 6 s (17 atoms, 81 k-points, cell with vacuum) to 6.5 min (34 atoms, 36 k-points, spin-polarised, cell with vacuum) on 16 vCPUs (AMD EPYC), summing to 27 min.", "r²SCAN relaxation in a fixed cell, with its SCF unconverged (34 atoms, 18 k-points, spin-polarised, cell with vacuum, 2 steps): 63 min on 16 vCPUs (AMD EPYC).", "r²SCAN relaxation in a fixed cell (34 atoms, 18 k-points, spin-polarised, cell with vacuum, 5 steps): 38 min on 32 vCPUs (AMD EPYC).", "r²SCAN single point (34 atoms, 36 k-points, spin-polarised, cell with vacuum): 5.1 min on 16 vCPUs (AMD EPYC).", "Together these used 57 vCPU-hours.", "These runs were for 5 cuts of its faces together."]}}